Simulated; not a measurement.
{"formula": "Na2Ge3P3", "space_group": "C2/m", "property": "point defect", "of": {"defect": "As on P's site", "site": ["P", "4i", 0.2522, 0, 0.804]}, "method": {"name": "r²SCAN supercell at one k-point, searched from several starting structures in PBEsol, corrected for its size, and set against HSE06's band edges", "program": "VASP 6.6.1, with our DFT code for the band edges and the permittivity, and pydefect 0.10.1 for the correction"}, "notes": ["The remaining notes are on the crystal's structure and ground state.", "The gap in r²SCAN is typically 20 to 30% too narrow, by our tests."], "caution": "Some of these results are doubtful; see the notes after them.", "structure": {"cell": {"a": 17.614, "b": 3.615, "c": 11.374, "beta": 93.06}, "sites": [["Na", "4i", 0.1531, 0, 0.0345], ["Na", "4i", 0.1674, 0, 0.3608], ["Ge", "4i", 0.01, 0, 0.207], ["Ge", "4i", 0.0433, 0, 0.5885], ["Ge", "4i", 0.3273, 0, 0.2376], ["P", "4i", 0.2522, 0, 0.804], ["P", "4i", 0.373, 0, 0.4373], ["P", "4i", 0.4356, 0, 0.1288]], "relaxed_in": "r²SCAN", "starting_structure": "a calculated one from the Open Quantum Materials Database"}, "values": {"host_band_gap_eV": 1.73, "stable_charges": [0], "transition_levels": [], "formation_energy_with_fermi_level_at_valence_band_top_eV": {"+1": 0.3, "0": -0.18}, "formation_energy_with_fermi_level_in_mid_gap_eV": -0.18, "growth_for_these_energies": {"favours_the_defect": "most", "chemical_potentials_from_elements_at_0_K_eV": {"As": -0.37, "P": -0.39}, "in_equilibrium_with": ["solid Na₂Ge₃As₃ (structure by analogy)"]}}, "ground_state": {"method": "r²SCAN", "program": "our DFT code", "energy_above_hull_meV_per_atom": 0, "magnetic_order": "none"}, "notes_on_the_results": {"notes": ["Its formation energy is below zero at every Fermi level, so either the crystal takes up this defect in bulk, or a competing phase that would limit it isn't listed.", "Charges from +2 to −2 were calculated, in a supercell of 48 atoms whose images lie 10.3 Å apart. There, at one mean-value k-point, away from Γ, VASP relaxed 16 defect structures with PBEsol, and then, with r²SCAN, the best at each charge that the defect held. A relaxation stops, often at its first step in the second functional, once it is predicted to gain under 4 meV more in the first or 8 meV in the second, and that gain is counted. One that runs out of steps may have up to 50 meV left. The size correction (after Kumagai and Oba) uses a static permittivity of 11.3 to 13.0 by axis. Of three sites it is on the one that is lowest at a charge of 0, by 0.03 and 0.05 eV in PBEsol. Its other charges were started only there, and on another site its levels may differ.", "Aligned by the mean electrostatic potential, HSE06's valence-band top lies 0.19 eV below r²SCAN's, and its conduction-band bottom 0.15 eV above r²SCAN's, whose gap is 1.39 eV with the supercell's settings. Unless it is said below, a deep level stays put while those edges move, so its depth changes by that edge's shift.", "The defect is neutral at every Fermi level, with no level in the gap. No positive state was found to be stable in the gap (though the crossing (+1/0) lies only 0.48 eV inside the valence band).", "At a charge of 0, it has 2 Ge at 2.41 Å, where P had 2 Ge at 2.32 Å.", "With the Fermi level at the valence-band top, the formation energy is 0.97 eV at a charge of +2. By these runs that charge is never stable, and in a larger cell the defect may not keep it.", "At a charge of +1, where it isn't stable, the last carriers may be the band's own, which only so small a cell holds near the defect. An electron that might trap itself beside it wasn't sought. Only the nearest neighbours are listed, so longer bonds may be left out."], "on_the_method": {"known_error": "This sort of defect wasn't checked systematically, but donors' levels deeper than 0.1 eV were 0.4 eV from measured ones on average, and anion vacancies' 0.6 eV; formation energies were 0.5 eV off for Schottky and Frenkel pairs, nearly all in halides, and a like calculation of neutral oxygen vacancies was 0.8 eV off."}}, "run_times": {"this_property": ["Our DFT code, r²SCAN single point (16 atoms, 48 k-points): 19 s on 4 vCPUs (Intel Xeon).", "Our DFT code, HSE06 single point with band energies (16 atoms, 60 k-points, bands at 6 k-points): 2.5 min on 32 vCPUs (Intel Xeon).", "Our DFT code, r²SCAN single point with band energies (16 atoms, 60 k-points, bands at 4 k-points): 24 s on 4 vCPUs (Intel Xeon).", "Our DFT code, r²SCAN DFPT Γ-point phonons, permittivity and Born charges with their ground state (16 atoms, 60 k-points, further k-points of its own for the field's response): 80 s on 16 vCPUs (AMD EPYC).", "pydefect, finite-size charge corrections, 27 runs: 2 to 4 s each on 4 vCPUs (AMD EPYC), summing to 65 s.", "Its runs, timed or not, include those on the perfect crystal, and any on an element, but not those behind its hull of competing phases."]}}